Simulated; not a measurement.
{"formula": "InTaO4", "space_group": "Cmmm", "property": "band gap under pressure", "method": {"name": "r²SCAN, from cells of slightly less and more volume with the shape and atoms relaxed, at 0 K", "program": "dft", "known_error": "In our tests of r²SCAN on nine mostly stiff crystals without moments, the gap's dE/d ln V was on average 1.0 eV from the measured one and its dE/dP 7 meV per GPa, though a soft crystal's error per GPa can be many times that."}, "notes": ["The slopes leave out spin–orbit coupling, which can change them.", "The remaining notes are on the crystal's structure and ground state.", "In a wide-gap oxide of Ti, V, Nb, Ta, Mo or W, the gap in r²SCAN is typically 0 to 15% below the measured edge of absorption, by our tests."], "caution": "The crystal's structure or ground state is in some doubt; see the notes after the results.", "values": {"gap_slope_with_pressure_meV_per_GPa": 13.1, "gap_slope_with_log_volume_eV": -2.46, "least_direct_gap_slope_with_log_volume_eV": -2.46, "hydrostatic_bulk_modulus_GPa": 188}, "measured": ["Measured on TaInO4 (P2/c): bulk modulus 179 GPa (powder, X-ray diffraction under pressure).", "Measured on InTaO4 (wolframite, P2/c): bulk modulus 179 GPa."], "structure": {"cell": {"a": 6.754, "b": 6.981, "c": 3.144}, "sites": [["In", "2a", 0, 0, 0], ["Ta", "2c", 0.5, 0, 0.5], ["O", "4h", 0.2104, 0, 0.5], ["O", "4i", 0, 0.3185, 0]], "relaxed_in": "r²SCAN", "starting_structure": "a calculated one from the Alexandria database"}, "ground_state": {"method": "r²SCAN", "program": "dft", "energy_above_hull_meV_per_atom": 52, "band_gap_eV": 3.05, "band_gap_with_spin_orbit_eV": 3.05, "magnetic_order": "none"}, "notes_on_the_results": {"notes": ["With 2% less and more volume (steps of 0.02 in ln V), and the shape and atoms relaxed, the pressure changes by +4.01 and −3.51 GPa, which is a bulk modulus of 188 GPa. Each 1% of volume changes a by 0.28%, b by 0.57% and c by 0.15%.", "The r²SCAN gap changes by +51 meV when squeezed and by −48 meV when stretched, so dE/d ln V is −2.46 eV and dE/dP is 13.1 meV per GPa.", "The gap stays direct, so the least direct gap has nearly the same slope.", "The remaining notes are on the crystal's structure and ground state.", "The crystal lies 52 meV per atom above another structure of this formula, a measured one (COD 4329321) in space group P2/c."]}, "run_times": {"this_property": ["r²SCAN relaxation in a fixed cell, 6 runs (6 atoms, 512 k-points): from 10 s (2 steps) to 19 s (4 steps) on 4 vCPUs (AMD EPYC), summing to 85 s.", "r²SCAN single point with band energies, 3 runs (6 atoms, 128 k-points, bands at 68 k-points): 7 s each on 4 vCPUs (AMD EPYC), summing to 21 s.", "Together these used 7.1 vCPU-minutes."]}}